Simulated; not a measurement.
{"formula": "Ba2YScO5", "space_group": "Cmc2_1", "property": "Pockels effect", "method": {"name": "r²SCAN perturbation theory for χ⁽²⁾, the Raman tensors, the Born charges and the vibrations at Γ, in a clamped cell at 0 K and at low optical frequency", "program": "The DFT code, with our own scripts for combining those by Veithen, Gonze and Ghosez's formula", "known_error": "In our tests on ten bulk crystals with gaps over 1.5 eV in r²SCAN, a main entry was typically 16% from the measured one and 0.6 to 1.3 times it, but three or four times off against films of AlN and GaN, and other entries were rougher."}, "notes": ["r is in Voigt's notation, with x, y and z along a, b and c. Symmetry gives the entries that aren't listed, and all change sign in the inverted crystal.", "Each largest value is over all polarisations of the light and directions of the field. The field's sense, which isn't given, is the one that makes r positive, and its parts' signs follow that.", "A field E changes the refractive index n by −n³rE/2.", "The remaining notes are on the crystal's structure and ground state.", "The gap in r²SCAN is typically 20 to 30% too narrow, by our tests."], "structure": {"cell": {"a": 3.592, "b": 14.091, "c": 11.772}, "sites": [["Ba", "4a", 0, 0.0973, 0], ["Ba", "4a", 0, 0.1484, 0.3824], ["Y", "4a", 0, 0.2147, 0.6642], ["Sc", "4a", 0, 0.4754, 0.23], ["O", "4a", 0, 0.0504, 0.6549], ["O", "4a", 0, 0.2772, 0.0373], ["O", "4a", 0, 0.3215, 0.2793], ["O", "4a", 0, 0.375, 0.686], ["O", "4a", 0, 0.4906, 0.8917]], "relaxed_in": "r²SCAN", "starting_structure": "a calculated one from the Alexandria database"}, "values": {"largest_r_pm_per_V": 1.93, "largest_n3r_pm_per_V": 15.5, "largest_n3r_over_the_permittivity_along_the_field_pm_per_V": 0.91, "of_the_largest_r": {"light_polarised": "along a", "field": "along c", "electrons_part_pm_per_V": 0.71, "ions_part_pm_per_V": 1.22, "clamped_permittivity_along_the_field": 17.1, "vibrations_that_give_most": [{"frequency_cm-1": 148, "part_pm_per_V": 0.42, "kinetic_energy": "38% on Ba, 36% on O, 14% on Sc and 12% on Y"}, {"frequency_cm-1": 292, "part_pm_per_V": -0.39, "kinetic_energy": "71% on O and 22% on Y"}, {"frequency_cm-1": 575, "part_pm_per_V": 0.35, "kinetic_energy": "81% on O and 19% on Sc"}]}, "r_pm_per_V": {"r13": 1.93, "r42": 1.25, "r23": 1.23, "r51": 1.01, "r33": 0.2}, "electrons_parts_pm_per_V": {"r13": 0.71, "r42": 0.15, "r23": 0.14, "r51": 0.75, "r33": -0.33}, "ions_parts_pm_per_V": {"r13": 1.22, "r42": 1.1, "r23": 1.09, "r51": 0.26, "r33": 0.52}, "refractive_indices_for_light_polarised": {"along a": 2.004, "along b": 2.005, "along c": 1.954}}, "ground_state": {"method": "r²SCAN", "program": "dft", "energy_above_hull_meV_per_atom": 56, "magnetic_order": "none"}, "notes_on_the_results": {"notes": ["The electrons' response keeps r²SCAN's own gap, which is about 3.7 eV on its k-mesh, though a mesh can miss the band edges. The cell is clamped, as above its acoustic resonances, so the part that a piezoelectric strain adds is left out.", "The product n³r is largest for about the same light and field as r.", "The ratio of n³r to the clamped permittivity along the field is largest for about the same light and field as r."]}, "run_times": {"this_property": ["r²SCAN DFPT Raman tensors and χ⁽²⁾ with their ground state (18 atoms, 12 k-points, 48-point k-mesh for the density and further k-points of its own for the field's response): 74 s on 16 vCPUs (AMD EPYC).", "r²SCAN DFPT Γ-point phonons, permittivity and Born charges with their ground state (18 atoms, 40 k-points, further k-points of its own for the field's response): 46 s on 16 vCPUs (AMD EPYC).", "Together these used 32 vCPU-minutes."]}}